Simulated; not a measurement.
{"formula": "TiFe2", "space_group": "Fd-3m", "property": "optical response and colour of a metal", "method": {"name": "r²SCAN", "program": "dft", "known_error": "In our tests on 21 metals, its reflectance near 633 nm missed the measured one by 4 percentage points in the median, but by 19 to 28 in copper, TiN and AuAl₂, and in an earlier test by 38 in VN."}, "notes": ["The spectrum is that of independent particles, without local fields or spin–orbit coupling. The free electrons' damping isn't calculated, but taken as 0.1 eV. The transitions between bands are smeared by 0.1 eV, and their lifetimes, which would smooth peaks and dips, are left out.", "A reflectance is a flat surface's at normal incidence, and the colour is that of its mirror reflection in daylight. They and ε are means over polarisations. The film is free-standing and has that mean ε, and the sunlight is AM1.5G. The sphere is far smaller than the wavelength, and a value for a range is a mean over photon energy. The dip is the lowest clear local minimum from 390 to 750 nm, and its place is only rough.", "These are the figures of the magnetic order that is given, and can change much with that order. The plasma energy and colour can be far off if the moments are false.", "The lowest plasmon is taken as the first energy at which ε₁ rises through zero with an ε₂ under 2, or under 5 if that zero is sharp. The strongest peak of energy loss can lie far higher. Over 8 eV ε₁ often grazes zero, so the plasmon can be many eV wide, and another zero could have counted. Its energy hasn't been tested against measurement.", "The remaining notes are on the crystal's structure and ground state.", "r²SCAN can give a metal moments that are too large, or that the real one lacks, and can choose the wrong order."], "values": {"unscreened_plasma_energy_of_free_electrons_eV": 4.04, "lowest_plasmon_eV": 9.51, "interband_onset_eV": null, "reflectance_percent": {"450 nm": 51, "550 nm": 62, "633 nm": 65, "650 nm": 65}, "permittivity_at_633_nm": {"ε1": -6.8, "ε2": 34}, "dip_in_reflectance": {"wavelength_nm": 420, "reflectance_percent": 50}, "interband_ε2": {"0.5 eV": 27, "0.75 eV": 45, "1 eV": 39, "1.25 eV": 39, "1.5 eV": 37, "2 eV": 32, "3 eV": 17, "5 eV": 7.6}, "plasmonic_quality_−ε1/ε2_at_633_nm": 0.2, "colour_CIELAB": {"L*": 83, "a*": -1, "b*": 10, "C*": 10}, "sunlight_absorbed_by_an_opaque_piece_percent": 39, "daylight_through_a_10_nm_film_percent": 18, "absorption_of_a_small_sphere_in_water_um2_per_um3": {"400 to 700 nm": 13, "700 to 1350 nm": 3.3}, "mean_interband_ε2_from_800_to_2500_nm": 39}, "structure": {"origin_choice": 2, "cell": {"a": 6.828}, "sites": [["Ti", "8a", 0.125, 0.125, 0.125], ["Fe", "16d", 0.5, 0.5, 0.5]], "relaxed_in": "r²SCAN", "starting_structure": "a calculated one from the Alexandria database"}, "ground_state": {"method": "r²SCAN", "program": "dft", "energy_above_hull_meV_per_atom": 0, "magnetic_order": "ferrimagnetic"}, "notes_on_the_results": {"notes": ["The mean ε₁ first rises through zero at 0.53 eV, but with an ε₂ of 40 that is too damped to count as a plasmon. The lowest zero that is sharp, or has little loss, is the plasmon at 9.51 eV.", "Up to 8 eV, the mean ε₂ of the transitions between bands has local peaks of 47 at 0.8 eV, 22 at 3.9 eV and 4.8 at 7.4 eV. It is already over 1 at 0.3 eV, the lowest energy that is looked at, so no onset is given. A clear window, in which it stays under 1 just above the plasmon, is looked for only where the plasmon lies under 5 eV.", "The absorption of a small sphere of it in water has no strong, clear peak between 0.5 and 5 eV, but rises to 60 μm² per μm³ by 5 eV. The sphere's plasmon needs ε₁ near −3.5 and a small ε₂."]}, "run_times": {"this_property": ["r²SCAN single point with independent-particle optics (6 atoms, 10×10×10 k-mesh, 106 bands, k·p interpolation between the k-points, spin-polarised): 64 s on 4 vCPUs (AMD EPYC)."]}}